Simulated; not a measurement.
{"material": "amorphous Si₄₉Al₂₂B₂₁Zn₈ oxide", "family": "silicate glasses and oxynitrides", "design": {"base": "Si", "second": "Al", "second_percent": 22, "third": "Zn", "third_percent": 8, "fourth": "B", "fourth_percent": 21, "nitrogen": 0}, "nominal_atomic_percent": {"Al": 8.13, "B": 7.76, "O": 63.03, "Si": 18.11, "Zn": 2.96}, "method": "The learned potential PET-MAD-S 1.6 cooled 6 melts of about 100 atoms (starting temperature 4300 to 4500 K) at 120 K/ps, with its pressure corrected to DFT's, to 45% of their starting temperature, and then to 300 K in a few ps. r²SCAN+rVV10 then relaxed each glass's atoms and volume at 0 K. Springs kept the hot anions from pairing. So fast a quench leaves more disorder than a real glass has, and the composition may really crystallise or unmix. VASP then calculated the cells in r²SCAN+rVV10 at one k-point, without spin. A learned potential proposes how the ions follow a strain or a field, and directions in which it slides are pinned. That can leave one cell's modulus a fifth too high. The moduli are Voigt's averages, an upper bound. Neighbours are counted within 1.32 times the cation's usual distance to its three nearest anions, and their means are over the cations. The mean bond length averages each kind of bond's median. The formation energy is from the elements' crystals and molecules, with no correction. The electrons' responses are plain r²SCAN's. The spectrum is of independent electrons on a finer mesh, with the empty bands raised by HSE06's shift. Tauc's line is fitted where α is 30,000 to 200,000 per cm, and no gap is given where it ends well below the cells' lowest transitions. The index is at 633 nm, from ε∞ in a finite field, with that spectrum's dispersion.", "check_against_measurements": {"summary": "Against measurements on dense films and bulk glasses of oxides and oxynitrides, this method's mean error, and its root-mean-square error in a change, were: density 1% low and 5% (45 cases); Young's modulus 18% low and 21% (29 cases); index 1% high and 3% (34 cases); dielectric constant κ 3% low and 37% (76 cases); Tauc gap 13% low and 23% (31 cases, and 1 with no value). Over amorphous materials of all sorts, they were 1% high and 2% for 50 bond lengths, and 1% high and 13% for 53 coordination numbers. No formation energy or thermal conductivity was compared.", "properties": {"density": {"bar": "met", "least_change_taken_as_resolved": "12%"}, "Young's modulus": {"bar": "missed, with an error in a change of 21% (23% among films), against a bar of 11% and 64% for predicting no change", "least_change_taken_as_resolved": "26%"}, "refractive index": {"bar": "missed, with an error in a change of 4.1% among films, against a bar of 3.5% and 19% for predicting no change", "least_change_taken_as_resolved": "7%"}, "dielectric constant κ": {"bar": "missed, with an error in a change of 37% (45% among films), against a bar of 15% and 90% for predicting no change", "least_change_taken_as_resolved": "57%"}, "Tauc gap": {"bar": "missed, with an error in a change of 23%, against a bar of 9% and 39% for predicting no change", "least_change_taken_as_resolved": "26%"}, "mean bond length": {"bar": "missed, with an error in a change of 2.7% among films, against a bar of 2% and 22% for predicting no change", "least_change_taken_as_resolved": "4%"}, "mean coordination number": {"bar": "missed, with an error in a change of 13% (15% among films), against a bar of 10% and 69% for predicting no change", "least_change_taken_as_resolved": "17%"}}}, "density_g_per_cm3": {"mean": 2.477, "standard_error": 0.052, "cells": 6}, "youngs_modulus_gpa": {"mean": 61.785, "standard_error": 3.426, "cells": 6}, "refractive_index": {"mean": 1.538, "standard_error": 0.005, "cells": 4}, "static_dielectric_constant": {"mean": 5.321, "standard_error": 0.067, "cells": 4}, "tauc_gap_ev": {"mean": 6.253, "standard_error": 0.011, "cells": 4}, "mean_coordination": {"mean": 3.834, "standard_error": 0.032, "cells": 6}, "mean_bond_length_angstrom": {"mean": 1.648, "standard_error": 0.006, "cells": 6}, "formation_energy_ev_per_atom": {"mean": -2.823, "standard_error": 0.005, "cells": 6}, "neighbours": {"Al": {"O": {"number": 4.184, "median_distance_angstrom": 1.768}}, "B": {"O": {"number": 3.0, "median_distance_angstrom": 1.371}}, "O": {"Al": {"number": 0.539, "median_distance_angstrom": 1.768}, "B": {"number": 0.371, "median_distance_angstrom": 1.371}, "Si": {"number": 1.147, "median_distance_angstrom": 1.62}, "Zn": {"number": 0.192, "median_distance_angstrom": 2.011}}, "Si": {"O": {"number": 4.0, "median_distance_angstrom": 1.62}}, "Zn": {"O": {"number": 4.056, "median_distance_angstrom": 2.011}}}, "spectrum": {"note": "Near and below the gap it includes the defect states that so fast a quench leaves.", "photon_energy_ev": [5.3, 5.8, 6.3, 6.8, 7.3, 7.8, 8.3, 8.8, 9.3], "epsilon_2": [0.001, 0.005, 0.03, 0.101, 0.14, 0.281, 0.446, 0.576, 0.84]}, "notes_on_the_results": {"remarks": ["HSE06's highest filled and lowest empty levels at Γ, which may be a defect's, lie 5.76, 5.94, 5.84, 5.24 eV apart in the cells. It puts the six levels on each side of the gap 1.24 eV further apart, on average, than r²SCAN does.", "Tauc's line is fitted to the cells' mean r²SCAN spectrum of independent electrons, raised by that much, where α is 30,000 to 200,000 cm⁻¹. α first reaches 10,000 cm⁻¹ at 6.60 eV and 100,000 cm⁻¹ at 8.25 eV.", "The cells' own indices are 1.553, 1.528, 1.535, 1.536, and those cells' mean density is 2.549 g/cm³."]}, "run_times": ["melt and quench on the learned potential PET-MAD-S 1.6 (with VASP's single points, to correct its pressure), 6 runs (100 to 103 atoms): 7,280 to 7,666 s each on 4 vCPUs (AMD EPYC).", "r²SCAN+rVV10 relaxation in VASP, 6 runs (100 to 103 atoms): 454 to 1,492 s each on 16 vCPUs (AMD EPYC, Intel Xeon).", "r²SCAN response to a field in VASP, 4 runs (100 atoms): 691 to 902 s each on 16 vCPUs (AMD EPYC, Intel Xeon).", "r²SCAN+rVV10 force constants in VASP, 4 runs (100 atoms): 621 to 1,443 s each on 16 vCPUs (AMD EPYC, Intel Xeon).", "r²SCAN+rVV10 elastic constants in VASP, 6 runs (100 to 103 atoms): 1,265 to 2,679 s each on 16 vCPUs (AMD EPYC, Intel Xeon).", "HSE06 levels in VASP, 4 runs (100 atoms): 147 to 217 s each on 16 vCPUs (AMD EPYC, Intel Xeon).", "r²SCAN optical spectrum in VASP, 4 runs (100 atoms): 335 to 818 s each on 16 vCPUs (AMD EPYC, Intel Xeon).", "r²SCAN response to a field in VASP (again, by damped steps, as the Born charges had missed their sum rule), 2 runs (100 atoms): 1,583 to 1,801 s each on 16 vCPUs (AMD EPYC)."]}